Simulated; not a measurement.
{"formula": "Cs4La3PuS8", "space_group": "R-3m", "property": "magnetic ordering temperature, exchange couplings and magnons", "method": {"name": "r²SCAN+rVV10 fit to collinear orders' energies, with a classical Monte Carlo", "program": "The DFT code and UppASD 6.0.2", "known_error": "Our tests had too few crystals with such spins to give its error."}, "notes": ["These values belong to the calculated collinear order, which may well not be the real one, and another order would have others.", "The couplings are from the energies of collinear orders, with the relaxed crystal held. 6 runs were made, in cells of up to 32 atoms. The k-meshes have 18 to 25 points.", "The Curie–Weiss temperature is much rougher than an ordering temperature, and can have the wrong sign where couplings compete.", "With the same couplings, quantum spins S would have mean-field and Curie–Weiss temperatures (S + 1)/S times as large as these classical ones.", "The remaining notes are on the crystal's structure and ground state.", "A partly filled 5f shell has several states in r²SCAN, and a calculation can end in one that is up to 0.1 eV per atom above the lowest, with another gap and another ranking of the magnetic orders.", "r²SCAN puts the filled 5f levels of plutonium too high and the empty ones too low, so the real gap may be much wider than r²SCAN's.", "With spin–orbit coupling a gap in r²SCAN+rVV10 is usually too narrow, so it needn't be nearer the real one than the gap without.", "r²SCAN+rVV10 can choose the wrong magnetic order, or give one to a crystal that really has none."], "caution": "Some of these results are doubtful; see the notes after them.", "structure": {"cell": {"a": 8.556, "c": 24.066}, "sites": [["Cs", "3a", 0, 0, 0], ["Cs", "9e", 0.5, 0, 0], ["La", "9d", 0.5, 0, 0.5], ["Pu", "3b", 0, 0, 0.5], ["S", "6c", 0, 0, 0.2301], ["S", "18h", 0.1634, 0.8366, 0.5624]], "relaxed_in": "r²SCAN+rVV10", "starting_structure": "a calculated one from the Alexandria database"}, "values": {"curie_temperature_K": null}, "ground_state": {"method": "r²SCAN+rVV10", "program": "dft", "energy_above_hull_meV_per_atom": 4, "magnetic_order": "ferromagnetic", "kind_of_order_is_decided_in_this_method": false}, "notes_on_the_results": {"notes": ["The fit is too poor for any of the figures below to be given as a value. Such a misfit comes from couplings of more than two spins, from orbitals that are filled differently in different orders, or from longer couplings than could be fitted.", "They are fitted to E = −Σ J e·e over pairs of unit vectors, so a positive J favours parallel spins. There are 2 couplings, out to 9.4 Å, which take in those of longer bonds. Of the couplings, 1 is too small to tell from none, and taken as none. The fit misses the energies by 0.31 meV per spin, where those energies span 1.1 meV per spin. The spins are Pu 5.0 μB, by the orders' net moments. Spin–orbit coupling is left out, and the functional describes the f moments of Pu badly, so what follows may be far from the truth.", "The chief couplings in meV, each with the first atom's number of such neighbours: Pu–Pu +0.17 (6 at 8.56 Å).", "All of one atom's couplings add up to: Pu +1.00 meV.", "In the model this order is stable against every small turn, so no spiral, canting or other order lies lower.", "In a classical Monte Carlo (UppASD) it orders at 1.8 K, against 3.9 K in mean field. In one direction its order has next to no stiffness, since its layers or chains are hardly coupled or since couplings cancel, and a lone layer or chain of such spins never quite orders. So the Monte Carlo's figure is only an estimate: the temperature at which the order spreads across the finite sample that was simulated, or across one of its layers. Whether and where the real crystal orders would depend on its anisotropy and on quantum fluctuations, which are left out. The Curie–Weiss temperature is +3.9 K for these classical spins.", "Magnons, by UppASD's linear spin-wave theory without anisotropy: their band is 0.60 meV wide, and the long waves depend too much on distant couplings to be settled.", "The remaining notes are on the crystal's structure and ground state.", "The ground state's moments on plutonium are the spins alone, without the orbital moments that spin–orbit coupling brings. The real moments on plutonium, and their order, may be quite different, or they may vanish.", "The magnetic order is undecided, since the lowest states are too close to rank with confidence. The spins lie 8.6 Å or more apart and hardly couple, so they would be paramagnetic at all but the lowest temperatures."]}, "run_times": {"this_property": ["r²SCAN+rVV10 single point, 6 runs (32 atoms, spin-polarised): from 43 s (25 k-points) to 2.7 min (24 k-points) on 16 vCPUs (Intel Xeon), summing to 12 min.", "UppASD, classical Heisenberg Monte Carlo temperature scan with the model's ground state and spin waves (1 spin and 3 couplings per cell, supercells of some thousands of spins): 18 s on 16 vCPUs (Intel Xeon).", "Together these used 3.2 vCPU-hours."]}}